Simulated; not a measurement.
{"formula": "Sr2IF3", "space_group": "C2/m", "property": "band gap", "method": {"name": "HSE06, without phonons or spin–orbit coupling, but for the values that name the coupling", "program": "dft"}, "notes": ["The change that spin–orbit coupling makes to the gap is from HSE06 made self-consistent with it.", "Coordinates of k are in the reciprocal axes of the conventional cell."], "structure": {"cell": {"a": 14.877, "b": 4.155, "c": 9.273, "beta": 112.56}, "sites": [["Sr", "4i", 0.0135, 0, 0.2301], ["Sr", "4i", 0.3325, 0, 0.3971], ["I", "4i", 0.3556, 0, 0.928], ["F", "4i", 0.1151, 0, 0.6813], ["F", "4i", 0.1767, 0, 0.4346], ["F", "4i", 0.4763, 0, 0.6387]], "relaxed_in": "r²SCAN", "starting_structure": "a calculated one from the Alexandria database"}, "values": {"band_gap_eV": 5.15, "gap_type": "indirect", "valence_top_at": "zone-boundary point k = (1, 0, 0)", "conduction_bottom_at": "Γ", "least_direct_gap_eV": 5.29, "least_direct_gap_at": "Γ", "band_gap_with_spin_orbit_eV": 4.96, "gap_type_with_spin_orbit": "direct, or nearly so", "least_direct_gap_with_spin_orbit_eV": 4.96}, "ground_state": {"method": "r²SCAN", "program": "dft", "energy_above_hull_meV_per_atom": 57, "band_gap_eV": 4.77, "band_gap_with_spin_orbit_eV": 4.59, "magnetic_order": "none"}, "notes_on_the_results": {"on_the_method": {"known_error": "In our tests on ten ionic halides to which it gave 4 to 6 eV, HSE06 was 1.1 to 2.6 eV narrower than the measured band gap."}}, "run_times": {"this_property": ["HSE06 single point with band energies, 2 runs (12 atoms): 5 s (16 k-points, bands at 1 k-point) and 12 s (24 k-points, bands at 6 k-points) on 16 vCPUs (AMD EPYC).", "HSE06+SOC single point with band energies (12 atoms, 16 k-points, bands at 1 k-point): 26 s on 16 vCPUs (AMD EPYC).", "Together these used 11 vCPU-minutes."]}}